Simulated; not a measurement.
{"formula": "W2Zn9Ga3", "space_group": "P-3m1", "property": "electric field gradients and quadrupole couplings", "method": {"name": "r²SCAN", "program": "dft", "known_error": "In our tests on 74 crystals, 83 quadrupole couplings of various elements lay typically 10% from the measured ones, and within 25% four times in five, though small ones can be far off."}, "notes": ["The gradients are for atoms at rest. Vzz is the tensor's principal value of largest size. A coupling is the size of eQVzz/h, for the isotope's tabulated quadrupole moment Q (Stone, IAEA, INDC(NDS)-0833, 2021). A site's number counts its element's sites in the structure's order.", "Spin–orbit coupling is left out, which can move the gradients at and beside W. In our tests it moved some heavy elements' by next to nothing, and Bi's in Bi₂Se₃ by over half.", "We haven't compared a gradient at W with measurement, so the known error doesn't cover it."], "caution": "Some of these results are doubtful; see the notes after them.", "structure": {"cell": {"a": 5.42, "c": 8.684}, "sites": [["W", "2d", "1/3", "2/3", 0.26], ["Zn", "3e", 0.5, 0, 0], ["Zn", "6i", 0.1595, 0.8405, 0.7589], ["Ga", "3f", 0.5, 0, 0.5]], "relaxed_in": "r²SCAN", "starting_structure": "a guess, made by putting other elements into another crystal's structure, and relaxing or resizing it with learned potentials"}, "values": {"sites": {"W": {"Vzz_1e21_V_per_m2": -0.33, "asymmetry": 0.0}, "Zn1": {"Vzz_1e21_V_per_m2": -10.0, "asymmetry": 0.54, "isotope": "67Zn", "quadrupole_coupling_size_MHz": 29.6, "highest_NQR_line_MHz": 8.44}, "Zn2": {"Vzz_1e21_V_per_m2": -9.59, "asymmetry": 0.16, "isotope": "67Zn", "quadrupole_coupling_size_MHz": 28.3, "highest_NQR_line_MHz": 8.44}, "Ga": {"Vzz_1e21_V_per_m2": -16.5, "asymmetry": 0.23, "Vzz_axis": "towards a neighbouring W", "isotope": "69Ga", "quadrupole_coupling_size_MHz": 68.3, "highest_NQR_line_MHz": 34.4}}}, "ground_state": {"method": "r²SCAN", "program": "dft", "energy_above_hull_meV_per_atom": 0, "magnetic_order": "none"}, "notes_on_the_results": {"notes": ["By Löwdin's projections, Ga's p orbital along the axis of Vzz holds 1.06 electrons, and the two across it 0.73 each on average. These counts move charge from anions to cations, so they compare only between sites with like neighbours, and to about 0.03 electron. In our tests such counts followed large changes of a gradient, but not always those of about 10%.", "At W, Zn1 and Zn2, a coarser mesh of k-points may change the gradient by up to a quarter, or by 0.04 × 10²¹ V/m² where it is small."]}, "run_times": {"this_property": ["r²SCAN single point with electric field gradients (14 atoms, 972 k-points): 16 s on 16 vCPUs (AMD EPYC).", "r²SCAN single point with electric field gradients (14 atoms, 450 k-points): 31 s on 4 vCPUs (AMD EPYC).", "r²SCAN single point (14 atoms, 450 k-points): 47 s on 4 vCPUs (AMD EPYC).", "Together these used 9.5 vCPU-minutes."]}}